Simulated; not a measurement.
{"formula": "CaAg2Te2", "space_group": "P-3m1", "property": "Seebeck coefficient against doping and temperature", "of": {"carriers": "electrons"}, "method": {"name": "Boltzmann equation at a constant relaxation time, on HSE06's bands with spin–orbit coupling, as our own script fitted them to its levels and r²SCAN's", "program": "The DFT code and BoltzTraP2 26.3.1", "known_error": "In our only tests with gaps over 1 eV in r²SCAN, on three oxides and TiCoSb, whose gaps reach 2.2 eV, it fell short of all 14 measured coefficients, typically by a third."}, "notes": ["BoltzTraP2 interpolated the bands from 86 k-points that symmetry leaves distinct, and misses further points near the edges by about 1 meV.", "Each mass is that of one parabolic band with as many electrons and the same conductivity or Seebeck coefficient.", "The values without an axis are for grains of all orientations side by side.", "While one sign of carrier conducts, the coefficient depends on how the relaxation time changes with energy, and not on its length. The second set of values has scattering in proportion to the density of states, which in doped crystals missed measurements by more, nearly always falling short, and sometimes had the wrong sign.", "Doping only moves the Fermi level in the static crystal's bands, which is crude at 10²¹ per cm³. Phonon drag and polarons are left out, and whether the crystal can be so doped or so heated isn't calculated.", "The remaining notes are on the crystal's structure and ground state.", "r²SCAN+rVV10 puts Cu's and Ag's filled d levels too high, so such a compound's gap is typically 0.6 to 1.1 eV too narrow, and can close.", "With spin–orbit coupling a gap in r²SCAN+rVV10 is usually too narrow, so it needn't be nearer the real one than the gap without."], "caution": "Some of these results are doubtful; see the notes after them.", "values": {"net_doping_per_cm3": [1e+18, 1e+19, 1e+20, 1e+21], "seebeck_coefficient_microvolt_per_K": {"300 K": [-254, -95, -27, null], "600 K": [-346, -165, -54, null], "900 K": [-405, -217, -86, null]}, "seebeck_coefficient_with_scattering_by_density_of_states_microvolt_per_K": {"300 K": [-203, -57, -2, null], "600 K": [-288, -111, -7, null], "900 K": [-339, -152, -18, null]}, "seebeck_coefficient_by_axis_microvolt_per_K": {"a": {"300 K": [-253, -93, -23, null], "600 K": [-343, -161, -48, null], "900 K": [-400, -211, -80, null]}, "c": {"300 K": [-256, -98, -30, null], "600 K": [-351, -171, -61, null], "900 K": [-413, -225, -91, null]}}, "conductivity_over_relaxation_time_1e18_per_ohm_m_s": {"300 K": [0.18, 1.6, 11, null], "600 K": [0.16, 1.5, 11, null], "900 K": [0.15, 1.4, 10, null]}, "conductivity_over_relaxation_time_by_axis_1e18_per_ohm_m_s": {"a": {"300 K": [0.15, 1.4, 8.6, null], "600 K": [0.14, 1.3, 8.3, null], "900 K": [0.12, 1.2, 7.8, null]}, "c": {"300 K": [0.22, 2.1, 16, null], "600 K": [0.21, 2.0, 16, null], "900 K": [0.19, 1.9, 15, null]}}, "undoped_seebeck_coefficient_microvolt_per_K": {"900 K": -477}, "undoped_seebeck_coefficient_with_scattering_by_density_of_states_microvolt_per_K": {"900 K": -842}, "undoped_seebeck_coefficient_by_axis_microvolt_per_K": {"a": {"900 K": -431}, "c": {"900 K": -538}}, "undoped_conductivity_over_relaxation_time_1e18_per_ohm_m_s": {"900 K": 0.00019}, "undoped_conductivity_over_relaxation_time_by_axis_1e18_per_ohm_m_s": {"a": {"900 K": 0.00016}, "c": {"900 K": 0.00024}}, "undoped_carriers_of_each_sign_per_cm3": {"900 K": 990000000000000.0}, "fermi_level_above_the_conduction_band_bottom_eV": {"300 K": [0.0, 0.1, 0.39, null], "600 K": [-0.07, 0.07, 0.38, null], "900 K": [-0.17, 0.03, 0.35, null]}, "conductivity_mass_in_electron_masses": {"300 K": [0.16, 0.17, 0.26, null], "600 K": [0.18, 0.19, 0.26, null], "900 K": [0.19, 0.2, 0.28, null]}, "seebeck_mass_in_electron_masses": {"300 K": [0.15, 0.16, 0.19, null], "600 K": [0.16, 0.16, 0.2, null], "900 K": [0.17, 0.17, 0.22, null]}, "highest_power_factor_over_relaxation_time_1e10_W_per_m_K2_s": {"300 K": 1.6, "600 K": 4.2, "900 K": 8.6}, "doping_at_that_power_factor_per_cm3": {"300 K": 5e+18, "600 K": 2e+19, "900 K": 2e+20}, "seebeck_coefficient_at_that_power_factor_microvolt_per_K": {"300 K": -130, "600 K": -135, "900 K": -73}, "with_a_coefficient_of_at_least_100_microvolt_per_K": {"highest_power_factor_over_relaxation_time_1e10_W_per_m_K2_s": {"900 K": 7.7}, "doping_at_that_power_factor_per_cm3": {"900 K": 4e+19}, "seebeck_coefficient_at_that_power_factor_microvolt_per_K": {"900 K": -132}}, "gap_of_these_bands_eV": 1.56}, "structure": {"cell": {"a": 4.551, "c": 7.538}, "sites": [["Ag", "2d", "1/3", "2/3", 0.392], ["Ca", "1a", 0, 0, 0], ["Te", "2d", "1/3", "2/3", 0.7676]], "relaxed_in": "r²SCAN+rVV10", "starting_structure": "a calculated one from the Alexandria database"}, "ground_state": {"method": "r²SCAN+rVV10", "program": "dft", "energy_above_hull_meV_per_atom": 23, "magnetic_order": "none"}, "notes_on_the_results": {"notes": ["The bands are r²SCAN's, corrected by a fit to HSE06's own levels at 49 k-points. Near the edges the fit misses a point that is left out of it by about 1 meV, on average.", "The bands have a gap of 1.56 eV, against a gap of 1.27 eV in r²SCAN with spin–orbit coupling.", "Within 0.3 eV of their bottom, the conduction bands have minima at Γ (one valley).", "The undoped values hang on the gap, and the coefficient above all on the assumption that electrons and holes have the same relaxation time. At 900 K they hold only for a perfect crystal, since a real one's defects can outnumber so few carriers. At 900 K the coefficient can be tens of μV/K off, since the sums count no state over 18 kT from the Fermi level. At 300 and 600 K the gap is too wide for the sums to give them.", "A null Seebeck coefficient at one doping is where the Fermi level would lie over 0.5 eV beyond the gap, which wasn't calculated.", "The highest power factor is sought among the dopings of 10¹⁷ to 10²¹ per cm³ that give the coefficient the carriers' own sign, and leave the Fermi level within 0.5 eV of the gap. At 900 K it is still rising at one of those limits. At 900 K its coefficient is under 100 μV/K in size, so the carriers' own conduction of heat would leave a poor thermoelectric."]}, "run_times": {"this_property": ["r²SCAN single point, 2 runs (5 atoms): 5 s (75 k-points) and 7 s (320 k-points) on 4 vCPUs (AMD EPYC).", "r²SCAN single point with band energies, 2 runs (5 atoms, 75 k-points): 6 s (bands at 7 k-points) and 9 s (bands at 68 k-points) on 4 vCPUs (AMD EPYC).", "r²SCAN+SOC single point with band energies, 4 runs (5 atoms, 75 k-points): from 10 s (bands at 4 k-points) to 21 s (bands at 40 k-points) on 4 vCPUs (AMD EPYC), summing to 54 s.", "r²SCAN+SOC single point with band energies (5 atoms, 75 k-points, bands at 51 k-points): 12 s on 16 vCPUs (AMD EPYC).", "Gaussian-process model of a hybrid's correction to the bands, 3 runs: 1 s each on 4 vCPUs (Intel Xeon), summing to 3 s.", "HSE06+SOC single point with band energies, 2 runs (5 atoms, 36 k-points, light settings): 74 s (bands at 23 k-points) and 1.7 min (bands at 19 k-points) on 16 vCPUs (AMD EPYC).", "BoltzTraP2, band interpolation and Boltzmann transport (5 atoms, 5 bands, 86 irreducible k-points): 11 s on 4 vCPUs (Intel Xeon).", "BoltzTraP2, band interpolation and search for valleys (5 atoms, 5 bands, 86 irreducible k-points): 9 s on 4 vCPUs (Intel Xeon).", "Together these used 58 vCPU-minutes."]}}